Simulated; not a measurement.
{"formula": "La2IrO6", "space_group": "P2_1/c", "property": "Bader charges", "method": {"name": "r²SCAN, with Bader's analysis of the density", "program": "our DFT code", "known_error": "In our tests on over 100 crystals, our DFT code's and VASP's mean charges of an element differed by 0.01 e in the median, and by about 0.3 e at most, in perchlorates, where our DFT code's match a calculation with all the electrons."}, "notes": ["A Bader charge is not an oxidation state: in a salt it's usually smaller, and in an alloy it also counts how the atoms share the space.", "Our own script averages the atoms' charges, and gives any maximum of the density on a bond between two like atoms of a non-metal or metalloid to those atoms.", "The values leave out spin–orbit coupling.", "The remaining notes are on the crystal's structure and ground state.", "With spin–orbit coupling a gap in r²SCAN is usually too narrow, so it needn't be nearer the real one than the gap without.", "The magnetic orders were compared without spin–orbit coupling, which is strong on Ir, and can change which is lowest.", "r²SCAN can choose the wrong magnetic order, or give one to a crystal that really has none."], "caution": "The crystal's structure or ground state is in some doubt; see the notes after the results.", "structure": {"cell": {"a": 5.476, "b": 6.295, "c": 9.063, "beta": 122.34}, "sites": [["La", "4e", 0.2809, 0.0915, 0.7464], ["Ir", "2a", 0, 0, 0], ["O", "4e", 0.1157, 0.0481, 0.238], ["O", "4e", 0.2012, 0.7304, 0.0645], ["O", "4e", 0.3441, 0.1486, 0.0468]], "relaxed_in": "r²SCAN", "starting_structure": "a calculated one from the Alexandria database"}, "values": {"mean_charges_e": {"La": 2.22, "Ir": 2.2, "O": -1.11}, "mean_basin_volumes_Å3": {"La": 18.2, "Ir": 10.3, "O": 14.2}}, "ground_state": {"method": "r²SCAN", "program": "our DFT code", "energy_above_hull_meV_per_atom": 0, "magnetic_order": "antiferromagnetic"}, "notes_on_the_results": {"notes": ["The remaining notes are on the crystal's structure and ground state.", "Without a U, the gap in r²SCAN of a compound with moments on an open d shell can be several times too narrow."]}, "run_times": {"this_property": ["Our DFT code, r²SCAN single point with Bader charges (18 atoms, 140 k-points, spin-polarised): 55 s on 16 vCPUs (AMD EPYC)."]}}